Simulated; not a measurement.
{"formula": "CoVO3", "space_group": "P-1", "property": "refractive index and optical absorption", "method": {"name": "r²SCAN+U by independent particles, moved to HSE06's gap, without excitons, local fields, phonons or spin–orbit coupling", "program": "dft", "known_error": "We have no test on magnets, and in our tests on 54 other crystals with direct gaps over 1.2 eV, it missed the refractive index measured below the gap by 3% on average."}, "notes": ["The onsets share the error of HSE06's gap. In our tests on 44 magnetic insulators of 3d metals, HSE06 missed the measured gap, mostly an edge of absorption, by 0.7 eV on average, and was usually too wide.", "The remaining notes are on the crystal's structure and ground state.", "In our tests on oxides, the gap in r²SCAN with a U missed measured ones by 0.5 eV on average, and was about as often too wide as too narrow.", "r²SCAN+U can choose the wrong magnetic order, or give one to a crystal that really has none."], "caution": "Some of these results are doubtful; see the notes after them.", "structure": {"cell": {"a": 4.921, "b": 5.04, "c": 5.415, "alpha": 62.44, "beta": 89.76, "gamma": 61.56}, "sites": [["Co", "2i", 0.15, 0.2125, 0.4296], ["V", "2i", 0.3553, 0.7841, 0.0524], ["O", "2i", 0.0739, 0.711, 0.2341], ["O", "2i", 0.2696, 0.6686, 0.7652], ["O", "2i", 0.4647, 0.9857, 0.2386]], "relaxed_in": "r²SCAN+U (U = 2.3 eV on Co and 1 eV on V)", "starting_structure": "a calculated one from the Materials Project"}, "values": {"refractive_index_at_long_wavelengths": 2.37, "electronic_permittivity": 5.62, "refractive_index_at_589_nm": 2.5, "refractive_index_at_589_nm_by_polarisation": {"at 30° from c": 2.38, "at 32° from b": 2.41, "at 27° from a": 2.71}, "birefringence_at_long_wavelengths": 0.278, "birefringence_at_589_nm": 0.33, "abbe_number": 11, "onset_of_direct_absorption_at_1_per_μm_eV": 2.77, "onset_above_band_gap_eV": 0.03, "onset_of_direct_absorption_at_10_per_μm_eV": 3.69, "direct_absorption_at_589_nm_per_μm": 0, "efficiency_of_an_ideal_solar_cell_0.5_μm_thick_by_direct_absorption_percent": 7.2}, "ground_state": {"method": "r²SCAN+U", "program": "dft", "energy_above_hull_meV_per_atom": 15, "magnetic_order": "antiferromagnetic"}, "notes_on_the_results": {"notes": ["Every transition is moved up by 1.40 eV, which makes the least direct gap 2.76 eV, as in HSE06. That is also its band gap, to within 0.02 eV.", "The transition across r²SCAN+U's least direct gap is weak: its Kane energy 2|p|²/m is 0.02 eV, as a mean over polarisations. No transition at that point up to 3.0 eV higher has a mean Kane energy of 1 eV.", "Some polarisation reaches 1 per μm at 2.76 eV, and at 2.84 eV all of them do, a spread of 0.08 eV. The first polarisation lies at 26° from c and the last at 28° from b, 86° apart.", "Up to 10 eV, the mean ε₂, smoothed, has peaks of 1.2 at 3.1 eV, 5.0 at 4.4 eV, 6.0 at 7.2 eV and 6.3 at 8.4 eV.", "Sunlight (AM1.5G) offers 3.6 mA/cm² above the band gap of 2.74 eV, of which a film 500 nm thick on a mirror, with no reflection at its front, absorbs 3.2. With only the radiative loss of a perfect absorber with that gap, a film's efficiency would be 7.2%. That is as uncertain as the absorption near the edge.", "The shift exceeds the gap that it corrects, so the strength of the absorption near the edge is uncertain. Where that absorption is strong, the index is uncertain too, even at long wavelengths. In a magnet one shift for all transitions is crude, and those within an ion's own shell, which colour many such crystals, are missing."]}, "run_times": {"this_property": ["HSE06 single point with band energies (20 atoms, 40 k-points, bands at 9 k-points, spin-polarised): 1.8 min on 16 vCPUs (AMD EPYC).", "r²SCAN+U single point with independent-particle optics, 2 runs (20 atoms, 224 k-points, spin-polarised): 2.6 min (1 k-point for the optics, 65 empty bands) and 20 min (90 empty bands) on 16 vCPUs (AMD EPYC).", "Together these used 6.6 vCPU-hours."]}}